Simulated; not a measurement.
{"formula": "Rb2(N3)I", "space_group": "P4/mbm", "property": "spin–orbit splittings at the band edges", "method": {"name": "r²SCAN with spin–orbit coupling", "program": "dft", "known_error": "In our tests on 11 semiconductors with no atom heavier than tellurium, r²SCAN's split-off energies were typically 5% under the measured ones (in Carrier and Wei, arXiv:cond-mat/0403409), while its gaps are usually too narrow, and its spin splittings have had only one test against measurement (Sakano et al., arXiv:1205.3005)."}, "notes": ["The bands, and so the gap, were made self-consistent with spin–orbit coupling, with no atom moved.", "The crystal has an inversion, which with time reversal keeps every level twofold, so no band's spins are split.", "The remaining notes are on the crystal's structure and ground state.", "r²SCAN makes azides too stable beside N₂. So an azide can seem stable though the real one would release energy by giving off N₂.", "The gap in r²SCAN+rVV10 is typically 20 to 30% too narrow, by our tests.", "With spin–orbit coupling a gap in r²SCAN+rVV10 is usually too narrow, so it needn't be nearer the real one than the gap without."], "values": {"r²SCAN_gap_without_the_coupling_eV": 4.78, "r²SCAN_gap_with_the_coupling_eV": 4.62, "valence_top_at": "Z", "conduction_bottom_at": "Z", "valence_spin_splitting_meV": 0, "valence_spin_splitting_coefficient_α_eV_Å": 0, "conduction_spin_splitting_meV": 0, "conduction_spin_splitting_coefficient_α_eV_Å": 0}, "structure": {"cell": {"a": 6.218, "c": 7.924}, "sites": [["Rb", "4e", 0, 0, 0.2631], ["N", "2c", 0, 0.5, 0.5], ["N", "4h", 0.1339, 0.6339, 0.5], ["I", "2d", 0, 0.5, 0]], "relaxed_in": "r²SCAN+rVV10", "starting_structure": "a calculated one from the Materials Project"}, "ground_state": {"method": "r²SCAN+rVV10", "program": "dft", "energy_above_hull_meV_per_atom": 0, "magnetic_order": "none"}, "notes_on_the_results": {"notes": ["Without the coupling, neither edge is a threefold level that lies clear of the other bands, so no split-off energy is given."]}, "run_times": {"this_property": ["r²SCAN single point, 2 runs (12 atoms): 7 s (36 k-points) and 10 s (150 k-points) on 4 vCPUs (AMD EPYC).", "r²SCAN single point with band energies, 2 runs (12 atoms, 36 k-points): 10 s (bands at 21 k-points) and 13 s (bands at 43 k-points) on 4 vCPUs (AMD EPYC).", "r²SCAN+SOC single point with band energies (12 atoms, 36 k-points, with a search for the band edges over many further k-points): 13 s on 16 vCPUs (AMD EPYC).", "Together these used 6.1 vCPU-minutes."]}}